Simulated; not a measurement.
{"formula": "AgP2", "space_group": "P2_1/c", "property": "lattice thermal conductivity", "of": {"temperature_K": 300}, "method": {"name": "the phonons' Boltzmann equation with three-phonon, four-phonon and isotope scattering, and wave-like tunnelling between branches, on forces from r²SCAN", "program": "The DFT code, phono3py 4.13 and FourPhonon 1.3, with our own scripts for the force constants", "known_error": "In our test of r²SCAN near 300 K on 44 crystals that are bonded in three dimensions, it lay typically 13% above single crystals' measured values and 50% above polycrystals', and one in ten was off by a factor of 2."}, "notes": ["The conductivity is a mean over directions, for the perfect lattice as it is at 0 K, whether or not that survives to this temperature.", "The force constants were fitted to the forces in 118 randomly displaced supercells, with Born charges found by perturbation theory with r²SCAN.", "The strongest bonds set the cubic forces' share, which says little of a loosely held atom.", "The carriers' medians are weighted by the heat that each mode carries, and that of the free path needn't be the product of the other two. These medians follow whichever modes still carry the heat, so more scattering can raise them.", "Branches are counted from the lowest at each wavevector.", "The phonons' mesh has 693 wavevectors, and a listed mode's share of the heat is that of all its equivalent wavevectors together. The modes nearest Γ also stand for the longer waves that the mesh misses, so their shares, and those of the lowest frequencies, depend on the mesh. The four-phonon rates are sampled at random, so the lifetime and share of a mode that is scattered mostly that way can be far off.", "Tunnelling between branches is in the conductivity, and is left out of the shares of the heat and of the medians.", "The grains' walls are taken to scatter every phonon. The values by axis within one grain have the bulk crystal's tunnelling.", "An element's sites are numbered in the order in which the structure lists them.", "Wavevectors q are in the reciprocal axes of the conventional cell."], "values": {"conductivity_W_per_m_K": 1.2, "conductivity_by_axis_W_per_m_K": {"a": 1.1, "b": 1.1, "c": 1.6}, "principal_conductivities_W_per_m_K": [0.93, 1.1, 1.6], "isotopically_pure_conductivity_W_per_m_K": 1.2, "conductivity_in_100_nm_grains_W_per_m_K": 0.97, "conductivity_by_axis_within_one_100_nm_grain_W_per_m_K": {"a": 0.84, "b": 0.92, "c": 1.3}, "frequency_below_which_heat_is_carried_in_100_nm_grains_cm-1": {"50%": 43, "90%": 254}, "percent_of_heat_by_the_lowest_three_branches_in_100_nm_grains": 58, "lattice_thermal_diffusivity_mm2_per_s": 0.63, "isochoric_heat_capacity_MJ_per_m3_K": 1.92, "heat_carriers": {"median_free_path_nm": 19, "median_speed_km_per_s": 2.2, "median_lifetime_ps": 8.1, "percent_of_heat_capacity_that_carries_half_the_heat": 0.62}, "frequency_below_which_heat_is_carried_cm-1": {"50%": 36, "90%": 200}, "percent_of_heat_by_frequency_cm-1": {"0 to 50": 66, "50 to 100": 5, "100 to 150": 7, "150 to 200": 12, "200 to 250": 2, "250 to 300": 3, "300 to 350": 0, "350 to 400": 1, "over 400": 5}, "percent_of_heat_by_branch": {"1": 23, "2": 27, "3": 17, "4": 0, "5": 1, "6": 1, "7 to 36": 31}, "modes_that_carry_the_most_heat": [{"branch": 3, "at": "q = (0, 0, 1/7)", "equivalent_wavevectors": 2, "frequency_cm-1": 29, "speed_km_per_s": 4.1, "lifetime_ps": 24, "percent_of_heat": 3.7}, {"branch": 3, "at": "q = (1/9, 0, 0)", "equivalent_wavevectors": 2, "frequency_cm-1": 31, "speed_km_per_s": 4.4, "lifetime_ps": 20, "percent_of_heat": 3.5}, {"branch": 3, "at": "q = (1/9, 0, −1/7)", "equivalent_wavevectors": 2, "frequency_cm-1": 36, "speed_km_per_s": 4.2, "lifetime_ps": 19, "percent_of_heat": 3.1}, {"branch": 2, "at": "q = (0, 0, 1/7)", "equivalent_wavevectors": 2, "frequency_cm-1": 19, "speed_km_per_s": 3.4, "lifetime_ps": 24, "percent_of_heat": 2.5}, {"branch": 1, "at": "q = (1/9, 1/11, 0)", "equivalent_wavevectors": 4, "frequency_cm-1": 21, "speed_km_per_s": 2.5, "lifetime_ps": 26, "percent_of_heat": 2.4}, {"branch": 1, "at": "q = (1/9, 0, −1/7)", "equivalent_wavevectors": 2, "frequency_cm-1": 18, "speed_km_per_s": 3.2, "lifetime_ps": 26, "percent_of_heat": 2.4}, {"branch": 2, "at": "q = (1/9, 0, 0)", "equivalent_wavevectors": 2, "frequency_cm-1": 14, "speed_km_per_s": 2.8, "lifetime_ps": 33, "percent_of_heat": 2.2}, {"branch": 3, "at": "q = (0, 1/11, 0)", "equivalent_wavevectors": 2, "frequency_cm-1": 27, "speed_km_per_s": 4.1, "lifetime_ps": 15, "percent_of_heat": 2.1}], "heat_capacity_weighted_anharmonic_linewidth_percent_of_frequency": 3.2, "that_linewidth_without_four_phonon_scattering_percent": 2.0, "cubic_forces_at_classical_thermal_displacements_percent_of_harmonic": 19, "four_phonon_percent_of_heat_carrying_phonons_scattering": 26, "tunnelling_percent_of_conductivity": 10}, "measured": ["Measured: thermal conductivity 1.2 W/(m K) (polycrystal, 295 K, less the electrons' part, lattice part of the measured thermal conductivity)."], "structure": {"cell": {"a": 6.212, "b": 5.083, "c": 7.842, "beta": 113.36}, "sites": [["Ag", "4e", 0.142, 0.0494, 0.4016], ["P", "4e", 0.276, 0.7298, 0.6998], ["P", "4e", 0.4114, 0.0942, 0.0843]], "relaxed_in": "r²SCAN", "starting_structure": "a measured one from the Crystallography Open Database"}, "ground_state": {"method": "r²SCAN", "program": "dft", "energy_above_hull_meV_per_atom": 0, "magnetic_order": "none"}, "notes_on_the_results": {"notes": ["The direction of the lowest principal value lies 10° from the normal to b and c.", "The conductivity would be 43% higher without four-phonon scattering, and unchanged in the relaxation-time approximation.", "Our own correction for the longest sound waves, which phono3py's mesh samples poorly, gives 14% of the conductivity.", "Tunnelling isn't calculated again for the mean values without four-phonon scattering, with one isotope of each element and in grains, but is held at 0.12 W/(m K).", "By the fitted force constants, the lowest optical mode at Γ is 53 cm⁻¹, with 97% of its kinetic energy on Ag; and the lowest mode of the waves that double the cell, at q = (1/2, 0, 0), is 33 cm⁻¹, moving the atoms mostly along b, with 78% of its kinetic energy on Ag and 22% on P (11% on P2 and 11% on P1). Under 40 cm⁻¹ the fit can be off by tens of cm⁻¹, and can hide a weak instability.", "A separate calculation of its harmonic spectrum, by frozen waves, found no imaginary mode at its own wavevectors.", "The remaining notes are on the crystal's structure and ground state.", "At its size, the gap in r²SCAN is typically 20 to 40% too narrow, by our tests, and can be under half the real one."]}, "run_times": {"this_property": ["Drawing of randomly displaced supercells: 2 s on 4 vCPUs (Intel Xeon).", "r²SCAN single point, 116 runs: from 8 s (36 atoms, 12 k-points) to 32 s (60 atoms, 12 k-points) on 16 vCPUs (AMD EPYC), summing to 27 min.", "r²SCAN single point, 6 runs: from 16 s (36 atoms, 2×2×2 k-mesh) to 25 s (48 atoms, 6 k-points) on 4 vCPUs (AMD EPYC), summing to 2.0 min.", "r²SCAN DFPT permittivity and Born charges with their ground state (12 atoms, 96 k-points, 512-point k-mesh for the density and further k-points of its own for the field's response): 2.4 min on 16 vCPUs (AMD EPYC).", "phono3py and FourPhonon, phonon Boltzmann transport with three-phonon scattering and randomly sampled four-phonon processes, after a fit of force constants to given forces (12 atoms, 693 three-phonon q-points): 3.9 min on 16 vCPUs (Intel Xeon).", "Together these used 9.1 vCPU-hours."]}}